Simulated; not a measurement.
{"material": "amorphous Hf₆₅Si₃₀Zr₅ oxide", "family": "amorphous high-κ oxides", "design": {"base": "Hf", "second": "Zr", "second_percent": 5, "third": "Si", "third_percent": 30, "fourth": null, "fourth_percent": 0, "nitrogen": 0}, "nominal_atomic_percent": {"Hf": 21.67, "O": 66.67, "Si": 10.0, "Zr": 1.67}, "method": "One cell of this glass, which learned potentials quenched from the melt and DFT then relaxed. One cell's values scatter about the glass's. Springs kept the hot anions from pairing. So fast a quench leaves more disorder than a real glass has, and the composition may really crystallise or unmix. VASP then calculated the cells in r²SCAN+rVV10 at one k-point, without spin. A cell counts as relaxed if no force is over 0.15 eV/Å. A learned potential proposes how the ions follow a strain or a field, and directions in which it slides are pinned. That can leave one cell's modulus a fifth too high. The moduli are Voigt's averages, an upper bound. Neighbours are counted within 1.32 times the cation's usual distance to its three nearest anions, and their means are over the cations. The mean bond length averages each kind of bond's median. The formation energy is from the elements' crystals and molecules, whose runs had their own cutoff and k-meshes, with no correction. The electrons' responses are plain r²SCAN's. The spectrum is of independent electrons on a finer mesh, with the empty bands raised by HSE06's shift. Tauc's line is fitted where α is 30,000 to 200,000 per cm, and no gap is given where it ends well below the cells' lowest transitions. The index is at 633 nm, from ε∞ in a finite field, with that spectrum's dispersion.", "check_against_measurements": {"summary": "Against measurements on dense films and bulk glasses of oxides and oxynitrides, this method's mean error, and its root-mean-square error in a change, were: density 1% low and 5% (45 cases); Young's modulus 18% low and 21% (29 cases); index 1% high and 3% (34 cases); dielectric constant κ 3% low and 37% (76 cases); Tauc gap 13% low and 23% (31 cases, and 1 with no value). Over amorphous materials of all sorts, they were 1% high and 2% for 50 bond lengths, and 1% high and 13% for 53 coordination numbers. No formation energy or thermal conductivity was compared.", "properties": {"density": {"bar": "met", "least_change_taken_as_resolved": "12%"}, "Young's modulus": {"bar": "missed, with an error in a change of 21% (23% among films), against a bar of 11% and 64% for predicting no change", "least_change_taken_as_resolved": "26%"}, "refractive index": {"bar": "missed, with an error in a change of 4.1% among films, against a bar of 3.5% and 19% for predicting no change", "least_change_taken_as_resolved": "7%"}, "dielectric constant κ": {"bar": "missed, with an error in a change of 37% (45% among films), against a bar of 15% and 90% for predicting no change", "least_change_taken_as_resolved": "57%"}, "Tauc gap": {"bar": "missed, with an error in a change of 23%, against a bar of 9% and 39% for predicting no change", "least_change_taken_as_resolved": "26%"}, "mean bond length": {"bar": "missed, with an error in a change of 2.7% among films, against a bar of 2% and 22% for predicting no change", "least_change_taken_as_resolved": "4%"}, "mean coordination number": {"bar": "missed, with an error in a change of 13% (15% among films), against a bar of 10% and 69% for predicting no change", "least_change_taken_as_resolved": "17%"}}}, "atoms_in_the_cell": {"Hf": 22, "O": 68, "Si": 10, "Zr": 2}, "density_g_per_cm3": 7.077, "youngs_modulus_gpa": 108.029, "mean_coordination": 5.676, "mean_bond_length_angstrom": 2.02, "formation_energy_ev_per_atom": -3.441, "static_dielectric_constant": 13.808, "refractive_index": 1.927, "tauc_gap_ev": 5.496, "bulk_modulus_gpa": 81.445, "shear_modulus_gpa": 42.234, "electronic_dielectric_constant": 3.618, "hse06_gap_between_levels_at_gamma_ev": 5.2, "failures": [], "structure_from_the_learned_potential": {"cubic_cell_side_angstrom": 10.932, "positions_angstrom": {"Hf": [[2.545, 1.569, 10.193], [7.074, 8.703, 6.86], [8.902, 8.274, 1.99], [5.562, 7.852, 3.479], [8.339, 3.126, 3.81], [10.694, 3.603, 1.494], [0.779, 6.806, 2.057], [6.999, 8.522, 10.13], [4.545, 4.498, 4.566], [5.382, 2.499, 2.168], [4.021, 7.02, 0.698], [5.785, 10.836, 4.689], [4.204, 10.559, 1.304], [3.614, 1.569, 6.659], [1.638, 4.469, 10.185], [10.392, 7.671, 5.497], [9.643, 6.328, 10.323], [7.12, 5.451, 1.579], [2.582, 7.197, 8.578], [1.307, 8.994, 0.024], [5.383, 3.307, 9.924], [8.66, 10.624, 4.082]], "O": [[8.253, 7.25, 5.825], [10.673, 5.795, 6.057], [1.261, 2.573, 8.774], [0.011, 8.668, 1.6], [6.501, 1.723, 9.517], [0.999, 7.134, 4.067], [8.998, 10.402, 1.939], [3.117, 5.82, 10.229], [3.896, 0.74, 8.665], [0.692, 7.01, 10.562], [2.658, 10.512, 2.558], [1.42, 1.504, 3.871], [7.761, 10.319, 5.813], [3.891, 3.306, 3.184], [0.865, 9.184, 8.861], [8.639, 4.022, 2.042], [7.857, 5.571, 10.72], [1.807, 7.629, 6.37], [9.723, 1.407, 4.509], [7.216, 1.34, 4.141], [9.013, 8.362, 10.604], [3.32, 9.318, 7.58], [10.497, 4.456, 10.578], [8.607, 0.436, 10.437], [6.437, 3.863, 3.347], [1.361, 9.966, 4.813], [2.921, 5.524, 5.004], [6.226, 10.321, 10.931], [4.303, 1.666, 0.5], [7.036, 1.662, 1.191], [9.536, 8.743, 3.966], [2.386, 7.791, 1.508], [6.948, 7.155, 8.261], [5.894, 4.723, 8.695], [5.535, 6.999, 10.212], [5.646, 8.872, 5.439], [10.371, 9.186, 6.773], [4.786, 8.708, 1.745], [4.3, 6.644, 7.857], [5.712, 9.348, 8.495], [7.138, 7.712, 1.181], [5.92, 6.083, 5.057], [7.624, 6.697, 3.368], [10.229, 1.005, 7.93], [1.262, 5.46, 8.309], [8.131, 9.457, 8.482], [1.431, 2.708, 0.436], [0.55, 2.654, 6.077], [8.246, 4.63, 5.092], [3.642, 7.855, 4.19], [4.394, 3.253, 6.078], [5.207, 0.264, 6.735], [10.134, 3.784, 7.808], [3.439, 3.331, 9.588], [6.902, 9.574, 3.408], [1.349, 4.986, 1.462], [9.724, 6.418, 1.672], [3.163, 8.321, 10.108], [3.614, 0.477, 4.901], [5.085, 0.571, 2.835], [2.604, 10.651, 0.009], [5.719, 4.089, 0.762], [1.863, 0.742, 6.973], [10.086, 1.723, 1.449], [10.859, 10.643, 10.749], [9.733, 6.355, 8.37], [5.119, 6.184, 2.271], [10.608, 3.516, 3.63]], "Si": [[4.542, 10.296, 8.008], [5.642, 6.297, 8.695], [2.252, 0.106, 3.991], [2.454, 7.055, 4.918], [7.021, 0.837, 10.76], [10.672, 5.307, 7.583], [7.545, 6.066, 4.903], [9.693, 0.36, 0.766], [0.194, 2.274, 4.557], [0.086, 2.413, 7.652]], "Zr": [[1.469, 9.782, 6.825], [9.905, 10.187, 8.836]]}}, "structure_relaxed_by_dft": {"cubic_cell_side_angstrom": 10.873, "positions_angstrom": {"Hf": [[2.479, 1.544, 10.124], [7.017, 8.631, 6.824], [8.817, 8.23, 2.002], [5.549, 7.806, 3.479], [8.302, 3.09, 3.759], [10.655, 3.612, 1.493], [0.771, 6.786, 2.116], [6.938, 8.412, 10.066], [4.527, 4.525, 4.436], [5.325, 2.492, 2.113], [3.98, 6.93, 0.719], [5.783, 10.799, 4.654], [4.236, 10.479, 1.264], [3.651, 1.621, 6.606], [1.627, 4.427, 10.117], [10.344, 7.62, 5.528], [9.614, 6.312, 10.263], [7.075, 5.408, 1.541], [2.438, 7.183, 8.597], [1.333, 8.966, 0.066], [5.32, 3.208, 9.835], [8.674, 10.548, 4.112]], "O": [[8.223, 7.197, 5.812], [10.607, 5.712, 5.989], [1.14, 2.534, 8.805], [0.006, 8.608, 1.592], [6.499, 1.664, 9.407], [0.991, 7.109, 4.097], [8.984, 10.339, 1.957], [3.094, 5.764, 10.188], [3.932, 0.808, 8.622], [0.747, 7.002, 10.395], [2.654, 10.475, 2.509], [1.448, 1.555, 3.846], [7.723, 10.258, 5.807], [3.825, 3.317, 3.081], [0.898, 9.127, 8.831], [8.588, 4.013, 1.999], [7.81, 5.603, 10.611], [1.758, 7.613, 6.382], [9.711, 1.405, 4.498], [7.219, 1.315, 4.095], [8.956, 8.329, 10.584], [3.296, 9.333, 7.546], [10.434, 4.445, 10.523], [8.596, 0.402, 10.383], [6.397, 3.832, 3.294], [1.35, 9.964, 4.79], [2.895, 5.489, 5.006], [6.213, 10.24, 0.015], [4.29, 1.668, 0.449], [7.006, 1.677, 1.145], [9.516, 8.664, 3.968], [2.367, 7.746, 1.536], [6.838, 7.079, 8.19], [5.782, 4.653, 8.62], [5.476, 6.908, 10.166], [5.608, 8.846, 5.395], [10.303, 9.175, 6.77], [4.762, 8.63, 1.746], [4.166, 6.624, 7.839], [5.683, 9.31, 8.469], [7.057, 7.629, 1.199], [5.897, 6.072, 5.053], [7.605, 6.632, 3.352], [10.143, 0.956, 7.851], [1.223, 5.367, 8.245], [8.086, 9.323, 8.446], [1.434, 2.697, 0.479], [0.539, 2.683, 6.074], [8.19, 4.561, 5.076], [3.615, 7.829, 4.197], [4.473, 3.239, 5.928], [5.216, 0.284, 6.686], [9.985, 3.745, 7.784], [3.367, 3.291, 9.476], [6.927, 9.484, 3.388], [1.354, 4.998, 1.448], [9.681, 6.383, 1.655], [3.183, 8.263, 10.095], [3.623, 0.501, 4.861], [5.094, 0.559, 2.796], [2.654, 10.571, 10.84], [5.674, 4.076, 0.698], [1.89, 0.817, 6.963], [10.018, 1.734, 1.486], [10.86, 10.624, 10.708], [9.688, 6.364, 8.291], [5.059, 6.097, 2.341], [10.55, 3.539, 3.618]], "Si": [[4.538, 10.283, 7.97], [5.518, 6.229, 8.63], [2.264, 0.139, 3.949], [2.445, 7.026, 4.949], [7.009, 0.813, 10.675], [10.574, 5.246, 7.522], [7.521, 6.011, 4.893], [9.671, 0.365, 0.787], [0.217, 2.306, 4.546], [0.025, 2.39, 7.628]], "Zr": [[1.464, 9.803, 6.801], [9.842, 10.09, 8.8]]}}, "run_times": ["melt and quench on the learned potential PET-MAD-S 1.6 (with VASP's single points, to correct its pressure), 6 runs (99 to 102 atoms): 4,678 to 14,401 s each on 4 vCPUs (AMD EPYC, Intel Xeon).", "r²SCAN+rVV10 relaxation in VASP, 6 runs (99 to 102 atoms): 303 to 922 s each on 16 vCPUs (AMD EPYC).", "r²SCAN response to a field in VASP, 4 runs (99 to 102 atoms): 1,074 to 2,353 s each on 16 vCPUs (AMD EPYC, Intel Xeon).", "r²SCAN+rVV10 force constants in VASP, 4 runs (99 to 102 atoms): 677 to 949 s each on 16 vCPUs (AMD EPYC, Intel Xeon).", "r²SCAN+rVV10 elastic constants in VASP, 6 runs (99 to 102 atoms): 708 to 2,292 s each on 16 vCPUs (AMD EPYC, Intel Xeon).", "HSE06 levels in VASP, 4 runs (99 to 102 atoms): 202 to 270 s each on 16 vCPUs (AMD EPYC).", "r²SCAN optical spectrum in VASP, 4 runs (99 to 102 atoms): 553 to 945 s each on 16 vCPUs (AMD EPYC, Intel Xeon)."]}